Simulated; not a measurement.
{"material": "amorphous Sc₀.₈Al₀.₂O₁.₅ on 4H-SiC", "family": "amorphous insulators on GaN and silicon carbide", "design": {"channel": "4H-SiC", "host": "Sc", "guest": "Al", "share": 0.2, "nitrogen": 0}, "what": "one cell of amorphous Sc₀.₈Al₀.₂O₁.₅", "formula": "Al9Sc35O66", "method": "Quenched from the melt with the learned potential PET-MAD, which also gave the vibrations, and relaxed with its cell in r²SCAN (our DFT code). The gap with vibrations is from one snapshot, so its difference from the gap at rest is noisy. A gap is at Γ. It passes over one filled level for every 20 anions, and up to as many empty ones that are spread over fewer than ten atoms. Our DFT code is version 0.2.0, and VASP is version 6.6.1, in our patched build r10. PET-MAD gives forces in two ways, as the gradient of its energy and by a quicker direct prediction, which needn't agree with it. This cell was quenched with the gradient, and the glasses in the method's own check against measurements with the direct forces. The optical permittivity is from r²SCAN in VASP.", "check_against_measurements": {"summary": "Barriers for holes were compared with 18 photoemission values from three groups, mostly of simple oxides on GaN. A change of insulator within one group's values was 0.63 eV off, against 1.03 eV for predicting no change, but among the metal oxides alone it was hardly better than predicting no change. Barriers for electrons failed the same check (1.6 eV off, no better than no change), and oxynitrides, the interface's own dipole and the other properties are unchecked.", "properties": {"barrier for holes": {"bar": "missed, with an error in a change of 0.63 eV, where 0.5 was allowed and predicting no change gives 1.03", "least_change_taken_as_resolved": "0.65 eV"}}, "failed": {"barrier for electrons": "an error in a change of 1.63 eV, against a bar of 0.50 and 1.60 for predicting no change"}}, "known_limit": "Against 12 measured cases on GaN and SiC, ten of this method's conduction edges were within about 0.8 eV, as often high as low. MgO's was about 3 eV too low, and that of an oxide of Al and Ti 1.5 eV too high. So a change in the barrier for electrons between insulators was no better than predicting none.", "caveats": ["By our own rule, a cell is partly crystallised if its cations' strongest Bragg peak is over half a perfect crystal's. Glassy ones have 0.15 to 0.4 of it, and some lie between.", "The hybrid's gaps of these glasses can miss those of real films by about 2 eV either way. Silica's is 9.9 eV against a measured 8.9 (Afanas'ev and Stesmans, 2000), and MgO's barriers on GaN are 2.3 eV for holes and 0.1 for electrons, against a measured 1.2 and 2.8 (Supardan and colleagues, 2019)."], "quench_ps": 14.1, "partly_crystallised": false, "density_g_cm3": 3.526, "optical_permittivity_zz": 3.872, "gap_ev": {"r2scan": 4.513, "hse06": 5.694, "dielectric_dependent_pbe0": 6.532, "dielectric_dependent_pbe0_with_vibrations": 6.241}, "cations": {"Al": {"anions_around": 4.556, "median_bond_angstrom": 1.8}, "Sc": {"anions_around": 5.8, "median_bond_angstrom": 2.104}}, "largest_force_left_ev_angstrom": 0.035, "structure_from_learned_potential": {"lattice_angstrom": [[11.052, 0.0, 0.0], [0.0, 11.052, 0.0], [0.0, 0.0, 11.052]], "sites_fractional": [["Sc", 0.2139, 0.0601, 0.5405], ["O", 0.5944, 0.4231, 0.8295], ["O", 0.6907, 0.5719, 0.4054], ["Sc", 0.0481, 0.6306, 0.2872], ["Sc", 0.5996, 0.8121, 0.9135], ["Sc", 0.3065, 0.8488, 0.2714], ["O", 0.6442, 0.9643, 0.0136], ["Sc", 0.6859, 0.5194, 0.2271], ["Sc", 0.2682, 0.838, 0.7568], ["O", 0.9013, 0.3877, 0.813], ["Al", 0.3761, 0.3059, 0.4979], ["O", 0.1283, 0.788, 0.219], ["Sc", 0.9993, 0.9296, 0.2883], ["Sc", 0.2451, 0.1752, 0.2678], ["Sc", 0.9461, 0.1405, 0.4761], ["Sc", 0.3227, 0.5298, 0.2761], ["O", 0.9968, 0.6543, 0.0083], ["Sc", 0.4803, 0.0534, 0.3471], ["Sc", 0.0309, 0.817, 0.5786], ["O", 0.6537, 0.7994, 0.7395], ["O", 0.9571, 0.1798, 0.6577], ["O", 0.1591, 0.5317, 0.3996], ["O", 0.7915, 0.0259, 0.8266], ["Sc", 0.3669, 0.1102, 0.7625], ["O", 0.422, 0.2726, 0.6573], ["O", 0.8209, 0.777, 0.8998], ["Al", 0.8052, 0.727, 0.7325], ["O", 0.1146, 0.4343, 0.6368], ["O", 0.4422, 0.8231, 0.803], ["O", 0.4934, 0.214, 0.4387], ["O", 0.3808, 0.4581, 0.4566], ["O", 0.9281, 0.5424, 0.4811], ["O", 0.538, 0.6425, 0.92], ["Sc", 0.5394, 0.7141, 0.3835], ["Sc", 0.2008, 0.7122, 0.0619], ["Sc", 0.445, 0.2854, 0.0821], ["O", 0.7414, 0.3508, 0.2696], ["O", 0.7092, 0.8296, 0.3718], ["O", 0.1966, 0.1604, 0.7069], ["O", 0.5453, 0.0601, 0.7302], ["Sc", 0.8505, 0.9607, 0.9813], ["O", 0.3674, 0.5511, 0.7157], ["O", 0.1927, 0.7129, 0.6228], ["O", 0.707, 0.3396, 0.556], ["Sc", 0.9543, 0.4665, 0.9664], ["Sc", 0.7387, 0.1906, 0.1828], ["O", 0.3446, 0.9689, 0.6315], ["O", 0.0607, 0.9927, 0.4737], ["Sc", 0.0626, 0.2935, 0.7577], ["O", 0.8494, 0.7961, 0.592], ["Al", 0.6557, 0.4125, 0.9783], ["O", 0.221, 0.193, 0.0713], ["O", 0.2983, 0.0074, 0.3663], ["Al", 0.507, 0.6156, 0.0806], ["O", 0.0414, 0.1611, 0.8899], ["O", 0.9712, 0.3163, 0.4349], ["Sc", 0.5998, 0.1812, 0.5872], ["O", 0.7782, 0.5027, 0.0268], ["O", 0.3057, 0.8775, 0.0926], ["O", 0.0196, 0.3479, 0.0837], ["O", 0.8505, 0.8636, 0.1465], ["O", 0.5509, 0.4556, 0.0879], ["O", 0.2582, 0.997, 0.8692], ["Sc", 0.6611, 0.8885, 0.1905], ["O", 0.6535, 0.0585, 0.2765], ["O", 0.8633, 0.0365, 0.3506], ["O", 0.9898, 0.7736, 0.3997], ["O", 0.4142, 0.1278, 0.1864], ["O", 0.7264, 0.5871, 0.705], ["Sc", 0.4164, 0.3996, 0.7936], ["Sc", 0.8042, 0.4132, 0.4317], ["Sc", 0.8254, 0.6949, 0.4364], ["Sc", 0.8307, 0.6925, 0.0783], ["O", 0.1743, 0.7275, 0.8749], ["O", 0.5157, 0.5902, 0.2542], ["Al", 0.1055, 0.0318, 0.8234], ["Sc", 0.3276, 0.0426, 0.0339], ["O", 0.3189, 0.3573, 0.2064], ["Al", 0.7258, 0.9872, 0.4247], ["O", 0.6417, 0.7203, 0.1058], ["Al", 0.0068, 0.7636, 0.8873], ["O", 0.7731, 0.085, 0.5551], ["O", 0.0217, 0.9209, 0.9261], ["O", 0.2424, 0.2266, 0.4514], ["Al", 0.8202, 0.1215, 0.7074], ["Sc", 0.2002, 0.3961, 0.0575], ["O", 0.3419, 0.699, 0.3736], ["Sc", 0.0348, 0.1715, 0.0717], ["O", 0.9758, 0.685, 0.7492], ["O", 0.6469, 0.2549, 0.0283], ["Sc", 0.6299, 0.1163, 0.8893], ["O", 0.4469, 0.1473, 0.9319], ["O", 0.4936, 0.8681, 0.2779], ["O", 0.353, 0.6323, 0.1023], ["O", 0.353, 0.3752, 0.9547], ["Sc", 0.5453, 0.6369, 0.735], ["O", 0.1044, 0.9299, 0.6996], ["O", 0.1579, 0.5482, 0.1604], ["O", 0.8622, 0.6128, 0.2418], ["Sc", 0.1376, 0.5796, 0.7504], ["Sc", 0.3232, 0.6118, 0.5353], ["Al", 0.0577, 0.4446, 0.4883], ["O", 0.8611, 0.1145, 0.0827], ["O", 0.1259, 0.451, 0.8844], ["O", 0.0875, 0.0833, 0.2319], ["Sc", 0.7482, 0.4062, 0.72], ["O", 0.7059, 0.2245, 0.7542], ["O", 0.4889, 0.715, 0.566], ["O", 0.577, 0.9934, 0.4966], ["Sc", 0.5207, 0.8959, 0.6444]]}, "structure_after_r2scan": {"lattice_angstrom": [[11.293, -0.083, 0.065], [-0.083, 10.854, 0.007], [0.065, 0.007, 11.036]], "sites_fractional": [["Sc", 0.2153, 0.0513, 0.538], ["O", 0.5953, 0.4308, 0.8265], ["O", 0.6919, 0.571, 0.4041], ["Sc", 0.0452, 0.6275, 0.2726], ["Sc", 0.5791, 0.8229, 0.9131], ["Sc", 0.3172, 0.8399, 0.265], ["O", 0.6424, 0.9673, 0.0163], ["Sc", 0.6825, 0.5205, 0.2281], ["Sc", 0.266, 0.8378, 0.7564], ["O", 0.9045, 0.3887, 0.8066], ["Al", 0.3721, 0.3027, 0.4996], ["O", 0.1311, 0.7884, 0.2169], ["Sc", 0.0054, 0.9258, 0.292], ["Sc", 0.2468, 0.1709, 0.2689], ["Sc", 0.9478, 0.1336, 0.4762], ["Sc", 0.3151, 0.531, 0.2844], ["O", 0.9946, 0.6503, 0.0094], ["Sc", 0.4829, 0.0534, 0.3424], ["Sc", 0.0315, 0.8106, 0.5784], ["O", 0.6514, 0.8029, 0.7481], ["O", 0.9566, 0.1698, 0.6593], ["O", 0.1419, 0.5251, 0.3855], ["O", 0.7843, 0.0263, 0.8254], ["Sc", 0.3671, 0.1091, 0.756], ["O", 0.4195, 0.2714, 0.6563], ["O", 0.8303, 0.7769, 0.8982], ["Al", 0.8044, 0.7358, 0.7361], ["O", 0.1112, 0.4342, 0.6318], ["O", 0.4371, 0.831, 0.8053], ["O", 0.4895, 0.215, 0.4381], ["O", 0.3666, 0.4574, 0.4605], ["O", 0.9173, 0.5374, 0.496], ["O", 0.5344, 0.649, 0.9308], ["Sc", 0.5426, 0.7105, 0.3851], ["Sc", 0.2068, 0.7188, 0.0596], ["Sc", 0.4429, 0.2955, 0.0862], ["O", 0.7391, 0.3486, 0.265], ["O", 0.7074, 0.8271, 0.3753], ["O", 0.1954, 0.1576, 0.7045], ["O", 0.5444, 0.062, 0.7286], ["Sc", 0.8507, 0.9613, 0.9763], ["O", 0.385, 0.5472, 0.7199], ["O", 0.1975, 0.7065, 0.6261], ["O", 0.7026, 0.3429, 0.5549], ["Sc", 0.9537, 0.4609, 0.9658], ["Sc", 0.7355, 0.1923, 0.173], ["O", 0.3479, 0.9658, 0.6275], ["O", 0.0632, 0.9849, 0.4715], ["Sc", 0.0618, 0.2916, 0.7544], ["O", 0.8519, 0.8028, 0.5946], ["Al", 0.6538, 0.4172, 0.9753], ["O", 0.2201, 0.193, 0.0725], ["O", 0.3029, 0.0027, 0.361], ["Al", 0.5053, 0.6189, 0.0931], ["O", 0.0464, 0.1641, 0.8911], ["O", 0.9648, 0.3131, 0.4348], ["Sc", 0.5983, 0.1837, 0.5837], ["O", 0.7793, 0.5006, 0.0196], ["O", 0.3026, 0.8873, 0.0888], ["O", 0.0197, 0.3472, 0.087], ["O", 0.8479, 0.862, 0.1421], ["O", 0.5517, 0.4583, 0.0875], ["O", 0.2571, 0.9995, 0.8665], ["Sc", 0.6675, 0.8862, 0.1915], ["O", 0.6587, 0.0597, 0.2786], ["O", 0.8667, 0.0242, 0.3556], ["O", 0.9901, 0.7638, 0.3993], ["O", 0.4175, 0.1316, 0.1826], ["O", 0.7306, 0.5923, 0.7072], ["Sc", 0.4201, 0.3932, 0.7995], ["Sc", 0.8024, 0.4094, 0.4273], ["Sc", 0.8253, 0.694, 0.4388], ["Sc", 0.8292, 0.6885, 0.0755], ["O", 0.171, 0.7264, 0.8756], ["O", 0.5111, 0.5778, 0.2647], ["Al", 0.1091, 0.0358, 0.8175], ["Sc", 0.3282, 0.0521, 0.028], ["O", 0.3168, 0.3582, 0.2083], ["Al", 0.7253, 0.988, 0.4242], ["O", 0.6465, 0.708, 0.1228], ["Al", 0.006, 0.7631, 0.8887], ["O", 0.7701, 0.0895, 0.5522], ["O", 0.0213, 0.9243, 0.9213], ["O", 0.2428, 0.2202, 0.4523], ["Al", 0.816, 0.1217, 0.7047], ["Sc", 0.1978, 0.3942, 0.0556], ["O", 0.3456, 0.699, 0.3845], ["Sc", 0.0353, 0.1682, 0.0743], ["O", 0.9778, 0.688, 0.7464], ["O", 0.6461, 0.2572, 0.0226], ["Sc", 0.6275, 0.1205, 0.8862], ["O", 0.4438, 0.1629, 0.9222], ["O", 0.4982, 0.8658, 0.2745], ["O", 0.3604, 0.6615, 0.1268], ["O", 0.3533, 0.3906, 0.9619], ["Sc", 0.5548, 0.6291, 0.7426], ["O", 0.1115, 0.9279, 0.6949], ["O", 0.1675, 0.5515, 0.1492], ["O", 0.8632, 0.607, 0.2407], ["Sc", 0.1262, 0.5782, 0.7492], ["Sc", 0.3368, 0.6139, 0.5488], ["Al", 0.0479, 0.4453, 0.4871], ["O", 0.8628, 0.116, 0.0814], ["O", 0.123, 0.4449, 0.8817], ["O", 0.0867, 0.0861, 0.2374], ["Sc", 0.7541, 0.4098, 0.7165], ["O", 0.7066, 0.2282, 0.753], ["O", 0.4993, 0.7116, 0.5708], ["O", 0.5771, 0.9948, 0.495], ["Sc", 0.5215, 0.8948, 0.6435]]}, "run_times": ["r²SCAN and HSE06 on the channel's crystal in our DFT code (8 atoms): 8 s on 16 vCPUs (Intel Xeon).", "melt and quench of the insulator on the channel with PET-MAD, 10 runs (280 atoms): 595 to 3,584 s each on 16 vCPUs (AMD EPYC, Intel Xeon).", "r²SCAN relaxation of the stack in our DFT code, 10 runs (376 atoms): 177 to 753 s each on 16 vCPUs (AMD EPYC, Intel Xeon).", "melt, quench and vibrations of the glass with PET-MAD, on its energy's gradient, 6 runs (110 atoms): 2,398 to 2,670 s each on 4 vCPUs (Intel Xeon).", "r²SCAN relaxation of the glass in our DFT code, 6 runs (110 atoms): 68 to 309 s each on 16 vCPUs (AMD EPYC, Intel Xeon).", "levels of the glass in our DFT code, once with HSE06 and twice with dielectric-dependent PBE0, 6 runs (110 atoms): 219 to 771 s each on 16 vCPUs (AMD EPYC, Intel Xeon)."]}